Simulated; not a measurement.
{"fragment": "Cu(P(CH3)3)", "formula": "CuPC3H9", "face": "θ-CuAl₂(101)", "about": "Part of a network of reactions for the thermal atomic layer deposition of CuAl2 on itself. The slab was cut from the crystal at rev-vdW-DF2's lattice (a = 6.044, c = 4.870 Å), and is 6.3 Å thick, with its lowest 42% of atoms held and Al and Cu outermost. In rev-vdW-DF2 its surface energy is 20% above that of the lowest face that was tried, (001), at chemical potentials midway between those of the film's equilibria with its two neighbouring solids. In rev-vdW-DF2's tests of this slab with Cl, CO and an adatom, a finer k-mesh than the energies' moved an energy of adsorption by up to 0.03 eV (2.5%), a wider cell (where the site was the same) by 0.01 eV (1.1%), and more held layers by 0.11 eV (10.4%), where the percentages are of those energies' mean size. By rev-vdW-DF2's static energies this ending would take up more Al even at the film's Al-poor limit, so a lone fragment here binds to a face that would probably be partly covered. The film is taken to be this form of the crystal, though it may grow in another, or be amorphous.", "method": "Plane-wave PAW DFT. rev-vdW-DF2 made the structures and vibrations, from starts that learned potentials proposed, and r²SCAN+rVV10, optB88-vdW and RPBE are single points on those structures. optB88-vdW is close kin to rev-vdW-DF2, so their agreement shows little, and RPBE has no dispersion, so it binds large fragments too weakly. A star marks what is adsorbed. Each fragment is alone in its cell on a clean face, where a film that grows is crowded and rough. Energies are electronic, with no zero-point energy unless they say so. The slab is Al48Cu24, with its lowest 30 atoms held, in a cell of 1.41 nm² by 25 Å, with a dipole correction. Its k-mesh is 2×2 shifted for structures and 3×3 shifted for energies, which are extrapolated from a Gaussian smearing of 0.2 eV. Each energy had a search for lower electronic states. rev-vdW-DF2's also tested for a magnet, and the other methods have spin only where it found one. Free molecules and solids were relaxed in rev-vdW-DF2 too, in cells and meshes of their own, and each method has one cutoff for them and the slab. Atoms count as bonded within 1.22 times the sum of their covalent radii plus 0.1 Å, and hollows of different stacking aren't told apart. Wavenumbers are with the slab held still, so by the reduced mass the stretch of a bond to one of its atoms is too low, by up to about half where that atom is much the lighter.", "search": "The learned potential PET-MAD relaxed 112 starts, which were made by docking it at random sites. It then tried 96 changes to the lowest. Another learned potential relaxed 144 more starts. DFT relaxed 4 of the proposed structures.", "known_errors": ["Against 9 binding energies of H, O and small molecules on Ru, Rh and Ir, derived from measurements, the mean absolute error was 0.33 eV (29% of the mean size) in rev-vdW-DF2, 0.49 (43%) in r²SCAN+rVV10, 0.33 (29%) in optB88-vdW and 0.29 (25%) in RPBE. In rev-vdW-DF2, all of them were too strong. RPBE's error is mostly that of NH₃ and two alkanes, which it binds too weakly or not at all. In rev-vdW-DF2, 7 differences between them of over 0.2 eV (0.61 on average) were 25% off, and 100% had the right sign. So rev-vdW-DF2 missed our pass mark (0.2 eV and 25%, with differences under 50% off and 85% right in sign). Trends between faces are barely tested. No measured case had a halogen, a precursor or a large ligand, or was on Mo or a compound.", "In all 26 whole reactions that were checked against tabulated enthalpies (of metal halides, carbonyls and RuO₄), all four methods put the way from the gaseous precursor to the film too far uphill, by a mean 1.6 to 1.9 eV a molecule (47% to 57% of the mean size). Their spread doesn't show this error, and how it's shared among the steps is unknown.", "A random 75 early fragments were searched again, about three times as hard and from another seed. In rev-vdW-DF2 that found a state over 0.1 eV lower (3% of a mean formation energy) in 6 of them, by at most 0.8 eV. The larger ones among them had had about 50 to 65 starts on PET-MAD, where later ones have 112."], "first_starts_that_became_something_else_on_PET-MAD": {"Cu* + P(CH3)3*": 2}, "formation_energy_eV": {"reaction": "Cu(solid) + 3 CH4(g) + PH3(g) → Cu(P(CH3)3)* + 3 H2(g)", "rev-vdW-DF2": -0.16, "r²SCAN+rVV10": -0.26, "optB88-vdW": -0.16, "RPBE": 0.83, "range": "1.09 eV, 309% of their mean size (0.10 eV without RPBE)", "signs": "differ, but only by RPBE's"}, "in_rev-vdW-DF2": {"bonded": "Cu to 5 Al and 1 Cu", "bonds_to_the_slab_Å": {"Cu1–Al(s)": [2.43, 2.58, 2.62, 2.67, 2.73], "Cu1–Cu(s)": [2.6]}, "own_bonds_Å": {"Cu1–P6": 2.25, "C2–P6": 1.83, "P6–C7": 1.83, "P6–C11": 1.83}, "bader_charge_e": -0.6, "bader_charges_e": {"Cu1": -0.81, "C2": -0.54, "P6": 1.56, "C7": -0.53, "C11": -0.54}, "work_function_eV": {"clean": 4.6, "with_it": 3.68}, "d_band_centre_of_the_bonded_atoms_when_clean_eV": -3.3, "largest_move_of_a_slab_atom_Å": 0.18, "wavenumbers_cm-1": "36 43 47 86 98 123 160 164 193 212 219 225 246 250 329 647 712 715 772 826 827 933 934 937 1266 1269 1289 1392 1399 1400 1408 1408 1420 2934 2937 2938 3018 3021 3022 3023 3026 3028", "structure_Å": "Cu1 0.00 0.00 0.35; C2 0.38 -1.96 3.20; H3 -0.36 -2.67 2.81; H4 0.38 -1.98 4.30; H5 1.37 -2.27 2.82; P6 0.01 -0.27 2.58; C7 1.26 0.75 3.45; H8 2.26 0.50 3.06; H9 1.07 1.81 3.24; H10 1.23 0.58 4.53; C11 -1.54 0.17 3.44; H12 -2.36 -0.47 3.08; H13 -1.44 0.05 4.53; H14 -1.80 1.21 3.21; Al(s) 0.47 0.40 -2.00; Al(s) -1.57 1.85 -0.64; Al(s) 1.48 -2.03 -0.69; Cu(s) 2.50 0.28 -0.29; Al(s) 1.13 2.39 -0.02; Al(s) -2.01 -1.56 -0.05"}, "run_times": ["a search for a fragment's poses with the learned potential PET-MAD (86 atoms): 909 s on 16 vCPUs (Intel Xeon).", "relaxations with a learned potential, and not DFT (86 atoms): 39 s on one shared H100.", "rev-vdW-DF2 relaxation of a slab, 5 runs (72 to 86 atoms): 53 to 505 s each on 16 vCPUs (AMD EPYC, Intel Xeon).", "rev-vdW-DF2 single point on a slab, with a search for lower electronic states, 3 runs (72 to 86 atoms): 18 to 698 s each on 16 vCPUs (AMD EPYC, Intel Xeon).", "r²SCAN+rVV10 single point on a slab, with a search for lower electronic states, 2 runs (72 to 86 atoms): 133 to 322 s each on 16 vCPUs (AMD EPYC, Intel Xeon).", "optB88-vdW single point on a slab, with a search for lower electronic states, 2 runs (72 to 86 atoms): 32 to 125 s each on 16 vCPUs (Intel Xeon).", "RPBE single point on a slab, with a search for lower electronic states, 2 runs (72 to 86 atoms): 27 to 72 s each on 16 vCPUs (AMD EPYC, Intel Xeon).", "rev-vdW-DF2 force constants of an adsorbate by finite differences in the DFT code, 3 runs (86 atoms): 269 to 1,292 s each on 16 vCPUs (AMD EPYC, Intel Xeon)."]}